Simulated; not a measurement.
{"formula": "YAgSe2", "space_group": "P-42_1m", "property": "surface energy and band edges", "of": {"face": "(0 0 1)", "termination": "2 Se, with Y at 0.25 Å beneath it as cut"}, "method": {"name": "r²SCAN on a slab, with HSE06 for the band edges that are marked so", "program": "dft", "known_error": "In our tests on ten faces, ionisation energies were on average 0.4 eV off in HSE06 and 0.8 in r²SCAN, and up to 1.1 and 1.7 too low (MgO), and seven faces' affinities 0.3 and 0.4 eV off on average, and up to 0.9 and 1.2; the surface energy is untested."}, "notes": ["The cut breaks 8.7 Y–Se (2.91 Å) bonds per nm², for the two new faces together.", "The slab is bare and stoichiometric. A learned potential (PET-OMat) chose its cut and starting positions, from which r²SCAN relaxed it, with its middle held. A reconstruction may have been missed.", "The remaining notes are on the crystal's structure and ground state.", "r²SCAN puts Cu's and Ag's filled d levels too high, so such a compound's gap is typically 0.6 to 1.1 eV too narrow, and can close."], "values": {"surface_energy_J_per_m2": 0.51, "ionisation_energy_eV": 5.13, "electron_affinity_eV": 3.77, "ionisation_energy_hse06_eV": 5.41, "electron_affinity_hse06_eV": 3.58, "gap_at_face_eV": 1.36, "tensile_surface_stress_averaged_over_directions_N_per_m": 1.0, "outer_atoms_move_out_from_slab_middle_A": {"Se": 0.08}}, "structure": {"cell": {"a": 6.781, "c": 4.281}, "sites": [["Ag", "2a", 0, 0, 0], ["Y", "2c", 0, 0.5, 0.2171], ["Se", "4e", 0.2015, 0.7015, 0.7245]], "relaxed_in": "r²SCAN", "starting_structure": "a calculated one from the Alexandria database", "slab": {"atoms": 40, "thickness_A": 21.4, "surface_cell": {"a": 6.78, "b": 6.78, "gamma": 90.0}}}, "ground_state": {"method": "r²SCAN", "program": "dft", "energy_above_hull_meV_per_atom": 0, "magnetic_order": "none"}, "run_times": {"this_property": ["The learned potential PET-OMat, first guess at the structure, which DFT may not use (8 atoms): 10 s on 4 vCPUs (AMD EPYC).", "The learned potential PET-OMat, screening and relaxations of candidate slabs, 3 runs (at most 128 atoms): from 46 s (1 face) to 3.5 min (12 faces) on 16 vCPUs (AMD EPYC), summing to 5.3 min.", "r²SCAN relaxation in a fixed cell, 6 runs (cell with vacuum): from 14 s (24 atoms, 9 k-points, 4 steps) to 78 s (40 atoms, 8 k-points, 6 steps) on 16 vCPUs (Intel Xeon), summing to 3.3 min.", "r²SCAN single point, 11 runs: from 7 s (8 atoms, 60 k-points) to 74 s (24 atoms, 15 k-points, cell with vacuum) on 4 vCPUs (Intel Xeon), summing to 4.4 min.", "r²SCAN single point (40 atoms, 15 k-points, cell with vacuum): 63 s on 16 vCPUs (Intel Xeon).", "r²SCAN single point with band energies, 3 runs (cell with vacuum): from 34 s (40 atoms, 9 k-points, bands at 10 k-points) to 65 s (24 atoms, 15 k-points, bands at 26 k-points) on 16 vCPUs, summing to 2.5 min.", "r²SCAN single point with band energies, 2 runs (8 atoms, bands at 1 k-point): 8 s (108 k-points) and 8 s (45 k-points) on 4 vCPUs (Intel Xeon).", "HSE06 single point with band energies (8 atoms, 108 k-points, bands at 3 k-points): 40 s on 16 vCPUs (AMD EPYC).", "HSE06 single point, 3 runs (cell with vacuum): from 34 s (16 atoms, 6 k-points) to 2.0 min (24 atoms, 6 k-points) on 16 vCPUs (Intel Xeon), summing to 3.4 min.", "Together these used 4.6 vCPU-hours.", "These runs were for 3 cuts of its faces together."]}}